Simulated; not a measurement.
{"formula": "Ba2CrF6", "space_group": "P2_1/c", "property": "altermagnetism and spin splitting", "method": {"name": "r²SCAN+U (U = 1 eV on Cr)", "program": "dft", "known_error": "Its classing of a given order agreed with a second analysis for all 137 antiferromagnets in our tests, so it is as sure as the calculated order and structure."}, "notes": ["These values belong to the calculated collinear order, which may well not be the real one, and another order would have others.", "In the calculated order, spins are opposed in all of the Cr–Cr pairs at 5.33 Å and in none at 5.95 Å. The real crystal's pattern can be another.", "The remaining notes are on the crystal's structure and ground state.", "In our tests on five chlorides and bromides, the gap in r²SCAN with a U was up to 1.5 eV too narrow. We have tested no fluoride, whose gap may be several eV too narrow.", "r²SCAN+U can choose the wrong magnetic order, or give one to a crystal that really has none."], "caution": "Some of these results are doubtful; see the notes after them.", "structure": {"cell": {"a": 5.332, "b": 7.356, "c": 9.362, "beta": 120.93}, "sites": [["Ba", "4e", 0.2878, 0.1127, 0.7284], ["Cr", "2a", 0, 0, 0], ["F", "4e", 0.1493, 0.0306, 0.239], ["F", "4e", 0.2033, 0.6952, 0.0675], ["F", "4e", 0.352, 0.133, 0.0378]], "relaxed_in": "r²SCAN+U (U = 1 eV on Cr)", "starting_structure": "a calculated one from the Alexandria database"}, "values": {"is_altermagnet": false, "largest_spin_moment_within_a_sphere_μB": 3.06, "best_other_order_less_best_altermagnet_meV_per_magnetic_atom": -0.3}, "ground_state": {"method": "r²SCAN+U", "program": "dft", "energy_above_hull_meV_per_atom": 83, "magnetic_order": "antiferromagnetic", "kind_of_order_is_decided_in_this_method": false}, "notes_on_the_results": {"notes": ["It isn't an altermagnet, since a translation takes one spin's atoms to the other's, which makes the two spins' bands the same at every k-point. Of the orders that were searched, the best altermagnet lies within 0.5 meV per Cr of it, which is too close to rank. That compares the best order of each sort on the structure and k-points of the search's rougher runs, and so leaves out what each gains by relaxing.", "The remaining notes are on the crystal's structure and ground state.", "Another structure of this formula, one from the Materials Project in space group Cmce, lies 49 meV per atom below the crystal.", "The lowest calculated mixture of competing phases rests on the fitted energy of Cr, with which that metal's compounds are usually off by 0.1 eV for each of its atoms, and seldom by over 0.3. Alloys and other metal-rich compounds of Cr are left out in r²SCAN+U, and one of them might lower the mixture.", "The magnetic order is undecided, since the lowest states are too close to rank with confidence.", "The gap depends on the order: in r²SCAN+U and on the same k-points, another state, with a net moment of 4.0 μB per formula unit, has a gap that is 0.06 eV narrower."]}}